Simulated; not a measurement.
{"formula": "Au2Se", "space_group": "P4/nmm", "property": "dielectric response", "method": {"name": "r²SCAN perturbation theory for the field, and r²SCAN+rVV10 finite displacements for the vibrations, at 0 K", "program": "dft", "known_error": "In our tests against measurements, in r²SCAN, electronic permittivities were typically 5% off (81 crystals)."}, "notes": ["HSE06, or a U, can also open a gap in a crystal that is really a metal, and an insulator's response then doesn't apply to it."], "caution": "The crystal's structure or ground state is in some doubt; see the notes after the results.", "structure": {"origin_choice": 2, "cell": {"a": 5.706, "c": 4.421}, "sites": [["Au", "4d", 0, 0, 0], ["Se", "2c", 0.25, 0.25, 0.343]], "relaxed_in": "r²SCAN+rVV10", "starting_structure": "a calculated one from the Open Quantum Materials Database"}, "values": {"static_permittivity": null, "electronic_permittivity": null, "ionic_permittivity": null, "refractive_index": null, "principal_refractive_indices": null, "birefringence": null, "reflectance_below_the_gap": null, "electronic_polarisability_Å3_per_formula_unit": null, "static_permittivity_tensor": null, "electronic_permittivity_tensor": null, "born_charges_e": null, "infrared_active_frequencies_cm-1": null, "permittivity_that_each_adds": null, "other_optical_frequencies_cm-1": null, "highest_polar_longitudinal_frequency_cm-1": null}, "ground_state": {"method": "r²SCAN+rVV10", "program": "dft", "energy_above_hull_meV_per_atom": 106, "magnetic_order": "none"}, "notes_on_the_results": {"notes": ["No permittivity is given. In r²SCAN+rVV10 the crystal has no gap, so it screens a steady field completely.", "The crystal has no gap in r²SCAN+rVV10, and a separate run found one of 0.33 eV in HSE06. Band gap in HSE06, with spin–orbit coupling: none, or under 0.05 eV, against 0.33 eV without it.", "The remaining notes are on the crystal's structure and ground state.", "The crystal's relaxation began in space group P2_1/m with 6 atoms in the primitive cell, and ended within 0.03 Å of the higher symmetry of space group P4/nmm.", "The ground state's bands, in r²SCAN+rVV10, touch or overlap only slightly, and that functional can close a real gap."]}}